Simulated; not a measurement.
{"molecule": "WHEt5", "what": "How pentaethylhydridotungsten ionises, takes up an electron and breaks into ions, in the gas", "formula": "C10H26W", "ligands": {"Et": "ethyl"}, "about": "Each species is calculated as one molecule in vacuum, in its lowest form found. Molecules are chosen to fill series, and some have never been made.", "note": "WHEt5 has 1 further W–H contact at a bonding distance (2.16 Å).", "series": ["The ions of WHX5, in the gas", "Ions by the loss of H from WHX5, in the gas", "Ions by the loss of X from WHX5, in the gas"], "method": {"program": "PySCF 2.15.1, with density fitting. Our own code converges most of its orbitals, by direct minimisation, moves the atoms, and does some of its sums in a faster order.", "structures": "Relaxed in ωB97X-D3(BJ) and def2-TZVP (def2-SVP on C and H past 12 atoms), with core potentials beyond Kr, and with diffuse s and p functions for an anion. Differences of its forces gave the harmonic vibrations. Hirshfeld's charges and spins rest on spherical, spin-restricted Hartree–Fock atoms in their ground configurations, with fractional fillings.", "search": "A neutral's shapes, conformers and spins were searched with the learned potential OrbMol-v2, and then with DFT. Each ion was relaxed in its likely spins, first in def2-SVP, from the neutral's structure, from forms that the potential proposed and, with up to 8 atoms, from stretched and bent ones. It's the lowest form that any start reached, even if its bonds changed. Other isomers weren't searched for, and may lie lower.", "energies": "Differences of single points on those structures, with all electrons and scalar relativity (X2C), in x2c-TZVPPall with diffuse s, p and d functions (on H, x2c-TZVPall with a diffuse s). Each electronic state is the lowest found in ωB97X-D3(BJ), and the other methods start from it. Open shells are unrestricted, and so is a singlet where that was found to lower it. The main method is ωB97M-V, whose VV10 term is added after convergence, and B2GP-PLYP is a double hybrid. Each species has the spin that is lowest in ωB97M-V, unless all three other functionals put another lower. PBE0, and r²SCAN more so, tend to spread a hole or an extra electron too widely, which makes such ions too stable. An anion counts only if it holds its electron, in ωB97M-V and at its own structure, since the energy of one that doesn't depends on the basis.", "shared_terms": "Every method's value includes the same spin–orbit shift, from two-component X2C with Boettger's screening, in a split-valence basis, with 30% exact and 70% non-collinear Slater exchange, whose spin part is scaled where a transition metal's spin would otherwise change. In tests that scaling itself lowered a state by up to 0.14 eV (2% of an ionisation energy), and which states had it isn't recorded. The shift can also miss much of a degenerate level's lowering, which matters most in small radicals of heavy metals. Adiabatic values and thresholds are for 0 K, with the same unscaled zero-point energies. Vertical ones have none. An affinity is positive where the anion lies below the neutral.", "neutrals_whose_search_was_refined_in_PBE0-D3(BJ)_in_dft": ["WHEt5", "WEt5", "WHEt4", "C2H5"]}, "checks_against_measurements": ["On 24 measured vertical ionisation energies of transition metals' compounds (d⁰ and d¹⁰ halides and oxides, metallocenes and two carbonyls), ωB97M-V is off by a mean of 0.22 eV (2.3%), which passes the limit of 5% that was set beforehand, as do its trends. It had no case like this one, so this counts as unchecked.", "On 23 measured adiabatic ionisation energies of transition metals' compounds (small oxides, carbonyls, Cp compounds and three monofluorides), ωB97M-V is off by a mean of 0.22 eV (2.9%), which passes the limit of 5% that was set beforehand, as do its trends. It had no case like this one, so this counts as unchecked.", "On 36 measured adiabatic electron affinities of transition metals' compounds (mostly oxides and carbonyls, with only two halides), ωB97M-V is off by a mean of 0.20 eV (9.8%), which passes the limit of 12% that was set beforehand, as do its trends. It had no case like this one, so this counts as unchecked.", "On 14 measured vertical detachment energies (two thirds of them of metal halides' closed-shell anions), ωB97M-V is off by a mean of 0.13 eV (2.7%), but that is too few to judge. It gave no value for 1 more. Its mean signed error is -2.0%, and its largest is 0.22 eV. Its differences between related molecules are 17% off, and 5 of the 5 that are clearly not zero have the right sign. The other methods' mean errors are PBE0-D3(BJ) 11.1% on 14, r²SCAN-D4 15.0% on 14, B2GP-PLYP-D3(BJ) 5.4% on 14, CCSD(T) 1.2% on 14.", "On 16 measured thresholds of dissociative ionisation (of halomethanes, three hydrides and three carbonyls), ωB97M-V is off by a mean of 0.25 eV (2.1%), which passes the limit of 3% that was set beforehand, as do its trends. It had no case like this one, so this counts as unchecked.", "Vertical affinities and the other thresholds have no check of their own."], "check_of_the_search": "120 of these molecules, of up to 25 atoms, were drawn at random and calculated again from other starts, with twice the search. Of 63 main-group ones, 59 kept their ionisation energies and adiabatic affinity within 0.05 eV (about 0.5% of an ionisation energy), and in 1 a value changed by over 0.2 eV or only one search found the ion. Of 57 with a transition metal, 54 kept their ionisation energies and adiabatic affinity within 0.05 eV (about 0.5% of an ionisation energy), and in none a value changed by over 0.2 eV or only one search found the ion.", "check_in_a_second_code": "Psi4 1.11 repeated ωB97M-V's single points for 56 small molecules drawn at random, from its own first guess and with no search for the electronic state. Of 99 adiabatic ionisation energies and affinities, 88 agree within 0.02 eV (about 0.2% of an ionisation energy, or 1% of an affinity), and 9 differ by over 0.1 eV. In 8 of those Psi4's total energies are the higher, as they would be if it stopped in a higher state. The median difference is 0.3 meV. ", "doubts": ["Some of these results are doubtful; see the notes after them."], "ionisation": {"vertical_ionisation_energy": {"eV": {"ωB97M-V": 8.45, "PBE0-D3(BJ)": 8.08, "r²SCAN-D4": 7.85, "B2GP-PLYP-D3(BJ)": 8.49}, "agreement": "They agree on its sign, and span 0.64 eV (8% of ωB97M-V's).", "of_which_eV": {"spin–orbit": -0.05}}, "adiabatic_ionisation_energy": {"the_ion_is": "rearranged", "eV": {"ωB97M-V": 5.52, "PBE0-D3(BJ)": 5.4, "r²SCAN-D4": 5.46, "B2GP-PLYP-D3(BJ)": 5.55}, "agreement": "They agree on its sign, and span 0.15 eV (3% of ωB97M-V's).", "of_which_eV": {"zero-point": -0.1, "spin–orbit": -0.04}}, "the_ion's_relaxation_from_the_neutral's_structure_in_ωB97M-V_eV": -2.84, "the_orbital_that_is_emptied_in_ωB97M-V": {"percent_on": {"C 2p": 57, "H 1s": 19, "W 5d": 16}, "rms_radius_Å": 2.2, "without_that_electron_it_is_a": "doublet"}, "notes": ["WHEt5⁺ has 1 stretched or broken W–C bond (3.48 Å), 1 stretched or broken W–H bond (2.99 Å) and 1 new C–H contact at a bonding distance (1.11 Å).", "A spectrum is unlikely to show the adiabatic value, since that form is so unlike the neutral, and a barrier may lie between them.", "In the search's def2-SVP, the lowest form with the neutral's bonds is a doublet 2.1 eV higher, which may not be a minimum."]}, "attachment": {"vertical_electron_affinity": {"eV": {"ωB97M-V": 0.4, "PBE0-D3(BJ)": 0.28, "r²SCAN-D4": 0.25, "B2GP-PLYP-D3(BJ)": 0.2}, "agreement": "They agree on its sign, and span 0.20 eV (50% of ωB97M-V's).", "of_which_eV": {"spin–orbit": 0.01}}, "adiabatic_electron_affinity": {"eV": {"ωB97M-V": 1.27, "PBE0-D3(BJ)": 1.02, "r²SCAN-D4": 0.98, "B2GP-PLYP-D3(BJ)": 1.0}, "agreement": "They agree on its sign, and span 0.29 eV (23% of ωB97M-V's).", "of_which_eV": {"zero-point": 0.16, "spin–orbit": 0.0}}, "anion's_vertical_detachment_energy": {"eV": {"ωB97M-V": 1.67, "PBE0-D3(BJ)": 1.53, "r²SCAN-D4": 1.45, "B2GP-PLYP-D3(BJ)": 1.5}, "agreement": "They agree on its sign, and span 0.22 eV (13% of ωB97M-V's).", "of_which_eV": {"spin–orbit": -0.01}}, "the_ion's_relaxation_from_the_neutral's_structure_in_ωB97M-V_eV": -0.72, "the_extra_electron's_orbital_in_the_relaxed_anion_in_ωB97M-V": {"percent_on": {"W 5d": 86, "H 1s": 9}, "rms_radius_Å": 1.6, "without_that_electron_it_is_a": "singlet"}}, "breaking": {"a_threshold_is": "The least energy that an electron has to bring, for two parts at rest in their lowest forms. An ion can appear later than that, since no barrier or rate of breaking is calculated, and attachment happens only at the molecule's resonances, which aren't calculated either. A negative threshold means that the step gives out energy. To break a bond into neutrals or an ion pair, an electron usually has to excite the molecule first, which can take several eV more than the energy given. Only the breaks that are listed were calculated, and another, such as one within a ligand or the loss of H2 or HX, may need less.", "breaks": [{"parts": [{"species": "WEt5", "name": "pentaethyltungsten", "spins": {"WEt5": "doublet", "WEt5⁺": "singlet", "WEt5⁻": "triplet"}, "in_ωB97M-V_eV": {"adiabatic ionisation energy": 6.09, "adiabatic electron affinity, to WEt5⁻ (rearranged)": 1.03}, "notes": ["WEt5⁻ has 1 stretched or broken C–H bond (3.54 Å), 1 stretched or broken C–C bond (3.39 Å), 1 new C–C contact at a bonding distance (1.53 Å) and 1 new C–H contact at a bonding distance (1.11 Å)."]}, {"species": "H", "name": "hydrogen atom", "spins": {"H": "doublet", "H⁺": "singlet", "H⁻": "singlet"}, "in_ωB97M-V_eV": {"adiabatic ionisation energy": 13.45, "adiabatic electron affinity": 0.76}}], "thresholds": [{"bond dissociation energy at 0 K": "WHEt5 → WEt5 + H", "eV": {"ωB97M-V": 2.14, "PBE0-D3(BJ)": 2.03, "r²SCAN-D4": 2.15, "B2GP-PLYP-D3(BJ)": 2.1}, "agreement": "They agree on its sign, and span 0.12 eV (6% of ωB97M-V's).", "of_which_eV": {"zero-point": -0.31, "spin–orbit": -0.02}}, {"dissociative ionisation": "e⁻ + WHEt5 → WEt5⁺ + H + 2 e⁻", "eV": {"ωB97M-V": 8.23, "PBE0-D3(BJ)": 7.96, "r²SCAN-D4": 7.98, "B2GP-PLYP-D3(BJ)": 8.0}, "agreement": "They agree on its sign, and span 0.27 eV (3% of ωB97M-V's).", "of_which_eV": {"zero-point": -0.23, "spin–orbit": -0.03}, "dissociation_energy_of_WHEt5⁺_into_these_in_ωB97M-V_eV": 2.71}, {"dissociative ionisation": "e⁻ + WHEt5 → WEt5 + H⁺ + 2 e⁻", "eV": {"ωB97M-V": 15.59, "PBE0-D3(BJ)": 15.67, "r²SCAN-D4": 15.75, "B2GP-PLYP-D3(BJ)": 15.68}, "agreement": "They agree on its sign, and span 0.16 eV (1% of ωB97M-V's).", "of_which_eV": {"zero-point": -0.31, "spin–orbit": -0.02}, "dissociation_energy_of_WHEt5⁺_into_these_in_ωB97M-V_eV": 10.07}, {"dissociative attachment": "e⁻ + WHEt5 → WEt5⁻ (rearranged) + H", "eV": {"ωB97M-V": 1.1, "PBE0-D3(BJ)": 1.25, "r²SCAN-D4": 1.45, "B2GP-PLYP-D3(BJ)": 1.35}, "agreement": "They agree on its sign, and span 0.35 eV (32% of ωB97M-V's).", "of_which_eV": {"zero-point": -0.49, "spin–orbit": 0.0}, "dissociation_energy_of_WHEt5⁻_into_these_in_ωB97M-V_eV": 2.38}, {"dissociative attachment": "e⁻ + WHEt5 → WEt5 + H⁻", "eV": {"ωB97M-V": 1.37, "PBE0-D3(BJ)": 1.45, "r²SCAN-D4": 1.47, "B2GP-PLYP-D3(BJ)": 1.59}, "agreement": "They agree on its sign, and span 0.22 eV (16% of ωB97M-V's).", "of_which_eV": {"zero-point": -0.31, "spin–orbit": -0.02}, "dissociation_energy_of_WHEt5⁻_into_these_in_ωB97M-V_eV": 2.65}, {"ion pair": "e⁻ + WHEt5 → WEt5⁺ + H⁻ + e⁻", "eV": {"ωB97M-V": 7.46, "PBE0-D3(BJ)": 7.37, "r²SCAN-D4": 7.3, "B2GP-PLYP-D3(BJ)": 7.49}, "agreement": "They agree on its sign, and span 0.19 eV (3% of ωB97M-V's).", "of_which_eV": {"zero-point": -0.23, "spin–orbit": -0.03}}]}, {"parts": [{"species": "WHEt4", "name": "tetraethylhydridotungsten", "spins": {"WHEt4": "doublet", "WHEt4⁺": "singlet", "WHEt4⁻": "triplet"}, "in_ωB97M-V_eV": {"adiabatic ionisation energy, to WHEt4⁺ (rearranged)": 6.27, "adiabatic electron affinity": 0.77}, "notes": ["WHEt4 has 1 further W–H contact at a bonding distance (2.22 Å).", "WHEt4⁺ has 1 stretched or broken W–H bond (3.07 Å)."]}, {"species": "C2H5", "name": "ethyl radical", "spins": {"C2H5": "doublet", "C2H5⁺": "singlet", "C2H5⁻": "singlet"}, "in_ωB97M-V_eV": {"adiabatic ionisation energy": 7.99, "adiabatic electron affinity": -0.24}}], "thresholds": [{"bond dissociation energy at 0 K": "WHEt5 → WHEt4 + C2H5", "eV": {"ωB97M-V": 1.49, "PBE0-D3(BJ)": 1.46, "r²SCAN-D4": 1.39, "B2GP-PLYP-D3(BJ)": 1.64}, "agreement": "They agree on its sign, and span 0.25 eV (17% of ωB97M-V's).", "of_which_eV": {"zero-point": -0.25, "spin–orbit": 0.02}}, {"dissociative ionisation": "e⁻ + WHEt5 → WHEt4⁺ (rearranged) + C2H5 + 2 e⁻", "eV": {"ωB97M-V": 7.76, "PBE0-D3(BJ)": 7.47, "r²SCAN-D4": 7.33, "B2GP-PLYP-D3(BJ)": 7.63}, "agreement": "They agree on its sign, and span 0.43 eV (6% of ωB97M-V's).", "of_which_eV": {"zero-point": -0.27, "spin–orbit": 0.0}, "dissociation_energy_of_WHEt5⁺_into_these_in_ωB97M-V_eV": 2.24}, {"dissociative ionisation": "e⁻ + WHEt5 → WHEt4 + C2H5⁺ + 2 e⁻", "eV": {"ωB97M-V": 9.49, "PBE0-D3(BJ)": 9.62, "r²SCAN-D4": 9.67, "B2GP-PLYP-D3(BJ)": 9.72}, "agreement": "They agree on its sign, and span 0.23 eV (2% of ωB97M-V's).", "of_which_eV": {"zero-point": -0.22, "spin–orbit": 0.02}, "dissociation_energy_of_WHEt5⁺_into_these_in_ωB97M-V_eV": 3.97}, {"dissociative attachment": "e⁻ + WHEt5 → WHEt4⁻ + C2H5", "eV": {"ωB97M-V": 0.72, "PBE0-D3(BJ)": 0.86, "r²SCAN-D4": 0.88, "B2GP-PLYP-D3(BJ)": 1.03}, "agreement": "They agree on its sign, and span 0.31 eV (43% of ωB97M-V's).", "of_which_eV": {"zero-point": -0.43, "spin–orbit": 0.01}, "dissociation_energy_of_WHEt5⁻_into_these_in_ωB97M-V_eV": 1.99}, {"dissociative attachment": "e⁻ + WHEt5 → WHEt4 + C2H5⁻", "eV": {"ωB97M-V": 1.74, "PBE0-D3(BJ)": 1.85, "r²SCAN-D4": 1.83, "B2GP-PLYP-D3(BJ)": 1.98}, "agreement": "They agree on its sign, and span 0.24 eV (14% of ωB97M-V's).", "of_which_eV": {"zero-point": -0.29, "spin–orbit": 0.02}, "dissociation_energy_of_WHEt5⁻_into_these_in_ωB97M-V_eV": 3.01}, {"ion pair": "e⁻ + WHEt5 → WHEt4⁺ (rearranged) + C2H5⁻ + e⁻", "eV": {"ωB97M-V": 8.0, "PBE0-D3(BJ)": 7.86, "r²SCAN-D4": 7.77, "B2GP-PLYP-D3(BJ)": 7.97}, "agreement": "They agree on its sign, and span 0.23 eV (3% of ωB97M-V's).", "of_which_eV": {"zero-point": -0.31, "spin–orbit": 0.0}}]}], "notes": ["In ωB97M-V the lowest dissociative ionisation here is e⁻ + WHEt5 → WHEt4⁺ (rearranged) + C2H5 + 2 e⁻, at 7.76 eV. It's the lowest in the other methods too.", "Of the thresholds given, the lowest whose ion keeps its own bonds is e⁻ + WHEt5 → WEt5⁺ + H + 2 e⁻, at 8.23 eV.", "In ωB97M-V the lowest dissociative attachment here is e⁻ + WHEt5 → WHEt4⁻ + C2H5, at 0.72 eV. It's the lowest in the other methods too."]}, "structures": [{"species": "WHEt5", "spin": "singlet", "in_ωB97X-D3(BJ)": {"parts": [{"part": "W", "count": 1, "Hirshfeld_charge_e": 0.51}, {"part": "H", "count": 1, "distances_Å": {"W–H": 1.683}, "Hirshfeld_charge_e": -0.05}, {"part": "Et", "count": 2, "distances_Å": {"W–C": 2.163}, "Hirshfeld_charge_e": -0.1}, {"part": "Et", "count": 1, "distances_Å": {"W–C": 2.152}, "Hirshfeld_charge_e": -0.12}, {"part": "Et", "count": 1, "distances_Å": {"W–C": 2.123}, "Hirshfeld_charge_e": -0.1}, {"part": "Et", "count": 1, "distances_Å": {"W–C": 2.172}, "Hirshfeld_charge_e": -0.03}], "angles_degrees": {"C–W–C": [78, 79, 81, 90, 111, 120, 127, 128, 143], "C–W–H": [69, 70, 73, 132, 139]}, "zero_point_energy_eV": 9.181, "atoms_Å": "W 0.000 0.000 0.000; H -1.020 -1.332 -0.140; C 1.927 -0.909 -2.219; C 0.465 -1.103 -1.802; H 2.616 -1.150 -1.392; H 2.148 0.120 -2.539; H 2.193 -1.576 -3.057; H -0.218 -0.717 -2.579; H 0.262 -2.177 -1.719; C -0.320 1.852 -2.668; C 0.369 1.662 -1.317; H -1.401 1.644 -2.615; H 0.104 1.182 -3.430; H -0.206 2.883 -3.045; H 1.455 1.806 -1.426; H 0.046 2.471 -0.627; C 2.818 0.991 0.987; C 1.360 0.848 1.437; H 3.282 0.005 0.824; H 3.427 1.512 1.745; H 2.915 1.556 0.049; H 0.903 1.856 1.545; H 1.326 0.395 2.438; C -3.038 0.018 1.207; C -1.977 0.692 0.344; H -3.186 -1.030 0.904; H -4.013 0.531 1.138; H -2.751 0.016 2.271; H -2.320 0.746 -0.710; H -1.838 1.748 0.657; C -0.053 -1.671 1.997; C 0.915 -1.780 0.843; H -0.775 -2.496 2.045; H -0.711 -0.748 1.895; H 0.422 -1.519 2.978; H 0.811 -2.713 0.280; H 1.964 -1.646 1.139"}}, {"species": "WHEt5⁺", "spin": "doublet", "⟨S²⟩_in_ωB97M-V": 0.76, "starts_relaxed": {"by the learned potential": 38, "by DFT": 4}, "in_ωB97X-D3(BJ)": {"parts": [{"part": "W", "count": 1, "Hirshfeld_charge_e": 0.69, "Hirshfeld_spin": 0.83}, {"part": "H", "count": 1, "distances_Å": {"W–H": 2.653}, "Hirshfeld_charge_e": 0.04, "Hirshfeld_spin": 0.0}, {"part": "Et", "count": 1, "distances_Å": {"W–C": 3.481}, "Hirshfeld_charge_e": 0.05, "Hirshfeld_spin": 0.0}, {"part": "Et", "count": 2, "distances_Å": {"W–C": 2.034}, "Hirshfeld_charge_e": 0.08, "Hirshfeld_spin": 0.05}, {"part": "Et", "count": 2, "distances_Å": {"W–C": 2.066}, "Hirshfeld_charge_e": 0.04, "Hirshfeld_spin": 0.05}], "angles_degrees": {"C–W–C": [72, 78, 82, 97, 105, 106, 114, 115, 117, 176], "C–W–H": [14, 69, 78, 86, 169]}, "zero_point_energy_eV": 9.084, "atoms_Å": "W 0.000 0.000 0.000; H 0.060 2.573 -0.641; C 1.888 3.565 0.063; C 0.883 3.207 -1.027; H 2.397 2.676 0.472; H 1.404 4.090 0.902; H 2.669 4.232 -0.331; H 0.387 4.102 -1.432; H 1.352 2.680 -1.872; C -1.743 -2.162 1.319; C -0.398 -1.886 0.647; H -1.919 -3.244 1.420; H -1.770 -1.727 2.330; H -2.584 -1.745 0.744; H 0.460 -2.318 1.193; H -0.355 -2.326 -0.383; C -2.637 1.244 -0.408; C -1.576 0.507 -1.235; H -3.541 1.433 -1.009; H -2.958 0.658 0.470; H -2.274 2.220 -0.049; H -1.195 1.136 -2.062; H -1.977 -0.414 -1.699; C 1.223 0.403 2.707; C 0.060 0.889 1.839; H 1.007 -0.584 3.142; H 1.415 1.100 3.538; H 2.162 0.324 2.134; H -0.919 0.859 2.349; H 0.211 1.942 1.508; C 1.525 -0.501 -2.447; C 1.814 -0.137 -0.980; H 1.104 0.349 -3.006; H 2.450 -0.804 -2.961; H 0.823 -1.348 -2.542; H 2.435 0.769 -0.895; H 2.355 -0.960 -0.470"}}, {"species": "WHEt5⁻", "spin": "doublet", "⟨S²⟩_in_ωB97M-V": 0.76, "starts_relaxed": {"by the learned potential": 38, "by DFT": 4}, "in_ωB97X-D3(BJ)": {"parts": [{"part": "W", "count": 1, "Hirshfeld_charge_e": 0.42, "Hirshfeld_spin": 0.84}, {"part": "H", "count": 1, "distances_Å": {"W–H": 1.759}, "Hirshfeld_charge_e": -0.12, "Hirshfeld_spin": 0.0}, {"part": "Et", "count": 2, "distances_Å": {"W–C": 2.227}, "Hirshfeld_charge_e": -0.27, "Hirshfeld_spin": 0.03}, {"part": "Et", "count": 1, "distances_Å": {"W–C": 2.171}, "Hirshfeld_charge_e": -0.27, "Hirshfeld_spin": 0.03}, {"part": "Et", "count": 1, "distances_Å": {"W–C": 2.206}, "Hirshfeld_charge_e": -0.28, "Hirshfeld_spin": 0.03}, {"part": "Et", "count": 1, "distances_Å": {"W–C": 2.164}, "Hirshfeld_charge_e": -0.19, "Hirshfeld_spin": 0.04}], "angles_degrees": {"C–W–C": [79, 81, 83, 87, 88, 90, 119, 133, 137, 147], "C–W–H": [74, 78, 82, 131, 138]}, "zero_point_energy_eV": 9.016, "atoms_Å": "W 0.000 0.000 0.000; H 0.627 1.172 1.152; C -0.620 1.714 -2.509; C -0.847 0.266 -2.042; H -0.903 2.447 -1.731; H 0.441 1.899 -2.744; H -1.200 1.974 -3.417; H -0.358 -0.422 -2.759; H -1.928 0.043 -2.096; C 3.100 0.220 0.088; C 1.916 0.653 -0.787; H 3.005 0.628 1.108; H 4.077 0.550 -0.317; H 3.148 -0.879 0.181; H 2.048 0.249 -1.811; H 1.913 1.755 -0.870; C -0.612 -0.576 3.163; C -0.033 -1.164 1.874; H -0.186 0.420 3.365; H -0.422 -1.213 4.051; H -1.707 -0.444 3.102; H -0.403 -2.198 1.739; H 1.067 -1.269 1.994; C -0.577 -3.050 -1.061; C 0.528 -2.030 -0.768; H -0.192 -4.007 -1.469; H -1.299 -2.656 -1.798; H -1.149 -3.304 -0.151; H 1.247 -2.486 -0.058; H 1.094 -1.852 -1.703; C -2.586 -0.421 0.382; C -1.883 0.927 0.529; H -2.972 -0.822 1.331; H -3.396 -0.415 -0.366; H -1.892 -1.219 0.004; H -1.934 1.317 1.555; H -2.289 1.683 -0.163"}}], "notes_on_the_results": {"doubts": ["The triplet of WHEt4⁺ lies too close to its singlet to be sure of its spin.", "The singlet of WHEt4⁻ lies too close to its triplet to be sure of its spin.", "In B2GP-PLYP-D3(BJ), WHEt5⁺ at the neutral's structure slid away from the electronic state that it started in."]}, "run_times": ["ωB97X-D3(BJ) relaxations of a neutral species, with its vibrations, and its single points in four functionals and with spin–orbit coupling, and its ions at that structure, its Hartree–Fock orbitals and its dipole in small fields, in PySCF, 3 runs (30 to 37 atoms): 2,791 to 4,877 s each on 16 vCPUs (AMD EPYC).", "search over the ions' shapes, conformers and spins, with the learned potential OrbMol-v2, 4 runs (7 to 37 atoms): 40 to 708 s each on 4 vCPUs (AMD EPYC).", "ωB97X-D3(BJ) relaxations of a cation, with its vibrations, and its single points in four functionals and with spin–orbit coupling, in PySCF, 3 runs (30 to 37 atoms): 3,357 to 3,985 s each on 16 vCPUs (AMD EPYC, Intel Xeon).", "ωB97X-D3(BJ) relaxations of an anion, with its vibrations, and its single points in four functionals and with spin–orbit coupling, in PySCF, 3 runs (30 to 37 atoms): 3,277 to 5,957 s each on 16 vCPUs (AMD EPYC, Intel Xeon).", "ωB97X-D3(BJ) relaxations of a neutral species, with its vibrations, and its single points in four functionals and with spin–orbit coupling, and its ions at that structure, its Hartree–Fock orbitals and its dipole in small fields, in PySCF, 2 runs (1 to 7 atoms): 6 to 108 s each on 4 vCPUs (AMD EPYC).", "ωB97X-D3(BJ) relaxations of a cation, with its vibrations, and its single points in four functionals and with spin–orbit coupling, in PySCF, 2 runs (1 to 7 atoms): 4 to 83 s each on 4 vCPUs (AMD EPYC).", "ωB97X-D3(BJ) relaxations of an anion, with its vibrations, and its single points in four functionals and with spin–orbit coupling, in PySCF, 2 runs (1 to 7 atoms): 4 to 101 s each on 4 vCPUs (AMD EPYC, Intel Xeon)."]}